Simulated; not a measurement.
{"formula": "LaAlO3", "space_group": "Pm-3m", "property": "vacancy", "of": {"defect": "Al vacancy", "charge": 0}, "method": {"name": "r²SCAN supercell, relaxed in a fixed cell", "program": "dft", "known_error": "In 25 pure metals the vacancy's energy was 0.3 eV from the measured one on average and up to 1.1 eV off, and five vacancies other than O's in compounds with a gap were 0.2 to 1.1 eV too low; no alloy or metallic compound was checked, and of magnetic compounds only two oxides, whose O vacancies were 0.3 and 0.9 eV too high."}, "notes": ["It is in a supercell of 80 atoms that repeats every 10.7 Å.", "In the compound the chemical potential of Al is at most its element's, and wherever it is lower, the vacancy costs less by as much.", "Only the neutral defect was calculated, though in a crystal with a gap a charged one may cost less.", "The remaining notes are on the crystal's structure and ground state.", "A measured crystal that otherwise matches it is reported with a distortion to a lower symmetry, which the calculated one lacks.", "The gap in r²SCAN is typically 20 to 30% too narrow, by our tests."], "caution": "Some of these results are doubtful; see the notes after them.", "values": {"formation_energy_with_its_atom_put_in_its_element_eV": 13.0, "the_same_with_no_atom_moved_eV": 14.34, "element_as": "fcc Al (space group Fm-3m)", "change_of_net_moment_muB": 1.0}, "structure": {"cell": {"a": 3.787}, "sites": [["La", "1a", 0, 0, 0], ["Al", "1b", 0.5, 0.5, 0.5], ["O", "3c", 0, 0.5, 0.5]], "relaxed_in": "r²SCAN", "starting_structure": "a calculated one from the Materials Project"}, "ground_state": {"method": "r²SCAN", "program": "dft", "energy_above_hull_meV_per_atom": 0, "magnetic_order": "none"}, "notes_on_the_results": {"notes": ["Relaxing moves the nearest atoms: 6 O by between 0.42 Å inwards and 0.22 Å outwards. The distances that shorten by 0.4 Å or more, to under 3.6 Å, are 1 O–O from 2.68 to 1.34 Å and 2 O–O from 3.79 to 3.34 Å.", "The crystal's gap in r²SCAN is 4.02 eV, and the vacancy leaves 1.0 empty states in it, about 0.7 eV above the valence band.", "Many real oxides, nitrides and halides trap a hole on one or two anions beside a cation's vacancy, and a functional without exact exchange tends to spread it. So such a vacancy's empty levels may lie much deeper in the gap, and nothing here shows that it is a shallow acceptor.", "A learned potential (PET-OMat) finds the crystal itself ready to distort, which may be its own error, so DFT started from the undistorted crystal. There was no general search for other minima, and one may be lower. Two further starting structures for DFT had a new bond between two of the vacancy's anions. One of those gave the lowest form. Also relaxed: the same site from the undistorted crystal, 0.15 eV higher (its largest move is La's 0.15 Å)."]}, "run_times": {"this_property": ["The learned potential PET-OMat, relaxations of a supercell with a vacancy (79 atoms, 1 defect position): 40 s on 16 vCPUs (AMD EPYC).", "r²SCAN relaxation in a fixed cell, 7 runs (2×2×2 k-mesh): from 25 s (79 atoms, 9 steps) to 52 s (79 atoms, spin-polarised, 7 steps) on 16 vCPUs (AMD EPYC), summing to 4.2 min.", "r²SCAN single point, 12 runs (79 atoms, spin-polarised): from 17 s to 57 s (both of those: 2×2×2 k-mesh) on 16 vCPUs (AMD EPYC), summing to 6.6 min.", "r²SCAN single point, 2 runs (5 atoms): 2 s (128 k-points) and 3 s (256 k-points) on 4 vCPUs.", "Together these used 3.1 vCPU-hours.", "Its runs, timed or not, include those on the perfect crystal, but not any shared ones behind its element's energy."]}}